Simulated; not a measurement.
{"formula": "SrCuScS3", "space_group": "Cmcm", "property": "point defect", "of": {"defect": "Mg on Cu's site"}, "method": {"name": "r²SCAN supercell at one k-point, searched from several starting structures in PBEsol, corrected for its size, and set against HSE06's band edges", "program": "VASP 6.6.1, with our DFT code for the band edges and the permittivity, and pydefect 0.10.1 for the correction"}, "notes": ["Charges from +1 to −1 were calculated, in a supercell of 60 atoms whose images lie 9.7 Å apart. There, at one mean-value k-point, away from Γ, VASP relaxed eight defect structures with PBEsol, and then, with r²SCAN, the best at each charge that the defect held. A relaxation stops, often at its first step in the second functional, once it is predicted to gain under 4 meV more in the first or 8 meV in the second, and that gain is counted. One that runs out of steps may have up to 50 meV left. The size correction (after Kumagai and Oba) uses a static permittivity of 13 to 21 by axis.", "Only the nearest neighbours are listed, so longer bonds may be left out.", "The remaining notes are on the crystal's structure and ground state.", "r²SCAN puts Cu's and Ag's filled d levels too high, so such a compound's gap is typically 0.6 to 1.1 eV too narrow, and can close."], "caution": "Some of these results are doubtful; see the notes after them.", "structure": {"cell": {"a": 3.827, "b": 12.906, "c": 9.744}, "sites": [["Sr", "4c", 0, 0.2522, 0.25], ["Cu", "4c", 0, 0.5292, 0.25], ["Sc", "4a", 0, 0, 0], ["S", "4c", 0, 0.9275, 0.25], ["S", "8f", 0, 0.3679, 0.5587]], "relaxed_in": "r²SCAN", "starting_structure": "a calculated one, made by putting other elements into a structure from the Materials Project or the Crystallography Open Database and relaxing it with the learned potential PET-OMat"}, "values": {"host_band_gap_eV": 1.89, "stable_charges": [1, 0], "transition_levels": [{"charges": "+1/0", "above_valence_band_eV": 1.85, "below_conduction_band_eV": 0.03, "kind": "shallow donor"}], "formation_energy_with_fermi_level_at_valence_band_top_eV": {"+1": -0.14, "0": 1.72}, "formation_energy_with_fermi_level_in_mid_gap_eV": 0.81, "growth_for_these_energies": {"favours_the_defect": "most", "chemical_potentials_from_elements_at_0_K_eV": {"Mg": -2.11, "Cu": 0.0}, "in_equilibrium_with": ["elemental Cu", "solid SrS from the Materials Project", "solid MgS from the Materials Project", "solid SrSc₂S₄ from the Materials Project"]}}, "ground_state": {"method": "r²SCAN", "program": "our DFT code", "energy_above_hull_meV_per_atom": 0, "magnetic_order": "none"}, "notes_on_the_results": {"notes": ["Aligned by the mean electrostatic potential, HSE06's valence-band top lies 0.56 eV below r²SCAN's, and its conduction-band bottom 0.16 eV above r²SCAN's, whose gap is 1.17 eV with the supercell's settings. Unless it is said below, a deep level stays put while those edges move, so its depth changes by that edge's shift.", "The level (+1/0) is shallow: no deeper state of its electron was found by a search that began in PBEsol, and a hydrogen-like model with a calculated band mass of 0.76 free-electron masses binds it by roughly 0.035 eV.", "At a charge of +1, it has 4 S at 2.34 Å, where Cu had 4 S at 2.29 to 2.32 Å.", "At a charge of −1 the extra electrons spread widely from each of the search's usual starting structures that settled in PBEsol, whose conduction band lies too low. So three distorted starting structures were relaxed again at a k-point where that band lies 0.33 eV higher. None gave a settled structure with those electrons localised in the gap. A DX centre isn't ruled out.", "With the Fermi level less than 0.14 eV above the valence-band top its energy is below zero, so it would form until it had pushed the Fermi level back."], "on_the_method": {"known_error": "Twenty donors' levels were 0.15 eV from measured ones on average, but the seven deeper than 0.1 eV were 0.4 off and the worst 1.4; formation energies were 0.5 eV off for Schottky and Frenkel pairs, nearly all in halides, and a like calculation of neutral oxygen vacancies was 0.8 eV off."}}, "run_times": {"this_property": ["Our DFT code, r²SCAN single point (12 atoms, 48 k-points): 9 s on 4 vCPUs (Intel Xeon).", "Our DFT code, HSE06 single point with band energies (12 atoms, 96 k-points, bands at 1 k-point): 73 s on 16 vCPUs (AMD EPYC).", "Our DFT code, r²SCAN single point with band energies (12 atoms, 96 k-points, bands at 4 k-points): 16 s on 4 vCPUs (Intel Xeon).", "Our DFT code, r²SCAN DFPT Γ-point phonons, permittivity and Born charges with their ground state (12 atoms, 96 k-points, further k-points of its own for the field's response): 53 s on 16 vCPUs (AMD EPYC).", "pydefect, finite-size charge corrections, 7 runs: 2 to 3 s each on 4 vCPUs (Intel Xeon), summing to 19 s.", "Its runs, timed or not, include those on the perfect crystal, and any on an element, but not those behind its hull of competing phases."]}}